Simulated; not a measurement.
{"formula": "Y5Cu2Te", "space_group": "I4/mcm", "property": "optical response and colour of a metal", "method": {"name": "r²SCAN", "program": "dft", "known_error": "In our tests on 21 metals, its reflectance near 633 nm missed the measured one by 4 percentage points in the median, but by 19 to 28 in copper, TiN and AuAl₂, and in an earlier test by 38 in VN."}, "notes": ["The spectrum is that of independent particles, without local fields or spin–orbit coupling. The free electrons' damping isn't calculated, but taken as 0.1 eV. The transitions between bands are smeared by 0.1 eV, and their lifetimes, which would smooth peaks and dips, are left out.", "A reflectance is a flat surface's at normal incidence, and the colour is that of its mirror reflection in daylight. They and ε are means over polarisations. The film is free-standing and has that mean ε, and the sunlight is AM1.5G. The sphere is far smaller than the wavelength, and a value for a range is a mean over photon energy.", "r²SCAN puts the filled d bands of Cu too high, so any transitions from them begin too low, in a true metal by some tenths of an eV.", "The lowest plasmon is taken as the first energy at which ε₁ rises through zero with an ε₂ under 2, or under 5 if that zero is sharp. The strongest peak of energy loss can lie far higher. Over 8 eV ε₁ often grazes zero, so the plasmon can be many eV wide, and another zero could have counted. Its energy hasn't been tested against measurement."], "structure": {"cell": {"a": 7.982, "c": 12.758}, "sites": [["Y", "4c", 0, 0, 0], ["Y", "16l", 0.1532, 0.6532, 0.1384], ["Cu", "8h", 0.3662, 0.8662, 0], ["Te", "4a", 0, 0, 0.25]], "relaxed_in": "r²SCAN", "starting_structure": "a calculated one from the Alexandria database"}, "values": {"unscreened_plasma_energy_of_free_electrons_eV": 1.54, "least_unscreened_plasma_energy_over_polarisations_eV": 1.23, "polarisation_of_plasmon_and_onset": "along c", "lowest_plasmon_eV": 13.56, "interband_onset_eV": null, "reflectance_percent": {"450 nm": 40, "550 nm": 50, "633 nm": 49, "650 nm": 50}, "permittivity_at_633_nm": {"ε1": -1.6, "ε2": 14}, "interband_ε2": {"0.5 eV": 64, "0.75 eV": 46, "1 eV": 38, "1.25 eV": 26, "1.5 eV": 19, "2 eV": 14, "3 eV": 7.2, "5 eV": 7.3}, "plasmonic_quality_−ε1/ε2_at_633_nm": 0.12, "colour_CIELAB": {"L*": 76, "a*": -4, "b*": 9, "C*": 10}, "sunlight_absorbed_by_an_opaque_piece_percent": 46, "daylight_through_a_10_nm_film_percent": 35, "width_of_hyperbolic_range_eV": 0.0, "absorption_of_a_small_sphere_in_water_um2_per_um3": {"400 to 700 nm": 24, "700 to 1350 nm": 6.6}, "mean_interband_ε2_from_800_to_2500_nm": 37}, "ground_state": {"method": "r²SCAN", "program": "dft", "energy_above_hull_meV_per_atom": 13, "magnetic_order": "none"}, "notes_on_the_results": {"notes": ["The free electrons' plasma energy is 1.54 eV (1.2 across c and 2.0 along c). The plasmon is given for light polarised along c, where the crystal conducts best. That polarisation's ε₁ first rises through zero at 0.61 eV, but with an ε₂ of 56 that is too damped to count as a plasmon. The lowest zero that is sharp, or has little loss, is the plasmon at 13.56 eV.", "Up to 8 eV, the mean ε₂ of the transitions between bands has a local peak of 6.2 at 7.0 eV. For light polarised along c, the ε₂ of the transitions between bands is already over 1 at 0.3 eV, the lowest energy that is looked at, so no onset is given. A clear window, in which it stays under 1 just above the plasmon, is looked for only where the plasmon lies under 5 eV.", "At 633 nm, by axis, ε is 0.48 + 12i across c and −5.8 + 18i along c. Depending on the polarisation, it reflects 44% across c and 59% along c, a contrast of 15 points.", "The absorption of a small sphere of it in water has no strong, clear peak between 0.5 and 5 eV, but rises to 65 μm² per μm³ by 5 eV. The sphere's plasmon needs ε₁ near −3.5 and a small ε₂.", "From 2.72 eV to 3.20 eV, ε₁ is negative for one polarisation and positive for another, and that is the widest of several such stretches. But to count as hyperbolic it has to be larger in size than ε₂ in both, and no such range is 0.05 eV wide. Within that stretch it comes nearest at 2.94 eV, where ε is 1.4 + 7.8i across c and −1.1 + 6.0i along c."]}, "run_times": {"this_property": ["r²SCAN single point with independent-particle optics (16 atoms, 144 k-points, 36-point k-mesh for the optics, 272 bands, k·p interpolation between the k-points): 2.9 min on 4 vCPUs (AMD EPYC)."]}}